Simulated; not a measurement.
{"formula": "V8GaC4", "space_group": "C2/m", "property": "optical response and colour of a metal", "method": {"name": "r²SCAN", "program": "dft", "known_error": "In our tests on 21 metals, its reflectance near 633 nm missed the measured one by 4 percentage points in the median, but by 19 to 28 in copper, TiN and AuAl₂, and in an earlier test by 38 in VN."}, "notes": ["The spectrum is that of independent particles, without local fields or spin–orbit coupling. The free electrons' damping isn't calculated, but taken as 0.1 eV. The transitions between bands are smeared by 0.1 eV, and their lifetimes, which would smooth peaks and dips, are left out.", "A reflectance is a flat surface's at normal incidence, and the colour is that of its mirror reflection in daylight. They and ε are means over polarisations. The film is free-standing and has that mean ε, and the sunlight is AM1.5G. The sphere is far smaller than the wavelength, and a value for a range is a mean over photon energy.", "The lowest plasmon is taken as the first energy at which ε₁ rises through zero with an ε₂ under 2, or under 5 if that zero is sharp. The strongest peak of energy loss can lie far higher. Over 8 eV ε₁ often grazes zero, so the plasmon can be many eV wide, and another zero could have counted. Its energy hasn't been tested against measurement."], "values": {"unscreened_plasma_energy_of_free_electrons_eV": 2.37, "least_unscreened_plasma_energy_over_polarisations_eV": 1.9, "polarisation_of_plasmon_and_onset": "in the direction in which the crystal conducts best", "lowest_plasmon_eV": 17.19, "interband_onset_eV": null, "reflectance_percent": {"450 nm": 52, "550 nm": 53, "633 nm": 55, "650 nm": 56}, "permittivity_at_633_nm": {"ε1": 2.1, "ε2": 23}, "interband_ε2": {"0.5 eV": 63, "0.75 eV": 49, "1 eV": 41, "1.25 eV": 38, "1.5 eV": 30, "2 eV": 22, "3 eV": 18, "5 eV": 11}, "colour_CIELAB": {"L*": 78, "a*": 1, "b*": 0, "C*": 1}, "sunlight_absorbed_by_an_opaque_piece_percent": 42, "daylight_through_a_10_nm_film_percent": 21, "width_of_hyperbolic_range_eV": 0.0, "absorption_of_a_small_sphere_in_water_um2_per_um3": {"400 to 700 nm": 12, "700 to 1350 nm": 4.2}, "mean_interband_ε2_from_800_to_2500_nm": 43}, "structure": {"cell": {"a": 13.731, "b": 2.862, "c": 9.438, "beta": 128.69}, "sites": [["V", "4i", 0.0398, 0, 0.7494], ["V", "4i", 0.2953, 0, 0.9233], ["V", "4i", 0.3312, 0, 0.6634], ["V", "4i", 0.381, 0, 0.4177], ["Ga", "2a", 0, 0, 0], ["C", "4i", 0.1453, 0, 0.461], ["C", "4i", 0.3331, 0, 0.1667]], "relaxed_in": "r²SCAN", "starting_structure": "a calculated one from the Alexandria database"}, "ground_state": {"method": "r²SCAN", "program": "dft", "energy_above_hull_meV_per_atom": 41, "magnetic_order": "none"}, "notes_on_the_results": {"notes": ["The DFT code found the electrons' ground state again for the spectrum, with its own PAW datasets, at the structure that an earlier build had relaxed. The spectrum's ε₁ includes, at each photon energy, the part from the empty bands above those that are summed, and from the atoms' cores where their datasets allow that.", "The free electrons' plasma energy is 2.37 eV (2.9 along b, 2.2 at 18° from a and 1.9 at 21° from c). The plasmon is given for light polarised in the direction in which the crystal conducts best. That polarisation's ε₁ first rises through zero at 0.75 eV, but with an ε₂ of 49 that is too damped to count as a plasmon. The lowest zero that is sharp, or has little loss, is the plasmon at 17.19 eV.", "For light polarised in the direction in which the crystal conducts best, the ε₂ of the transitions between bands is already over 1 at 0.3 eV, the lowest energy that is looked at, so no onset is given. A clear window, in which it stays under 1 just above the plasmon, is looked for only where the plasmon lies under 5 eV.", "At 633 nm, by axis, ε is −1.3 + 22i nearly perpendicular to the ab plane, 1.2 + 24i along b and 6.3 + 23i at 5° from a. Depending on the polarisation, the reflectance runs from 52 to 56%, a contrast of 4 points.", "The absorption of a small sphere of it in water has no strong, clear peak between 0.5 and 5 eV, but rises to 42 μm² per μm³ by 5 eV. The sphere's plasmon needs ε₁ near −3.5 and a small ε₂.", "From 4.82 eV to 5.86 eV, ε₁ is negative for one polarisation and positive for another, and that is the widest of several such stretches. But to count as hyperbolic it has to be larger in size than ε₂ in both, and no such range is 0.05 eV wide. Within that stretch it comes nearest at 5.48 eV, where ε is −2.0 + 11i at 16° from c and 1.8 + 11i along b.", "ε₁ only grazes zero at the plasmon of 17.19 eV, so a small change in ε₁ would remove that crossing. At energies just above the plasmon it stays under 0.01, and it turns negative again at 17.21 eV. Its widest positive stretch after that is from 22.38 eV to the spectrum's end, at 24.00 eV."]}, "run_times": {"this_property": ["r²SCAN single point with independent-particle optics (13 atoms, 450 k-points, 89 empty bands, k·p interpolation between the k-points): 45 s on 16 vCPUs (Intel Xeon)."]}}